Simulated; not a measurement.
{"fragment": "F", "formula": "F", "covered_by": "O*, 9 in the cell, or 8.0 a nm²", "face": "Mo(110)", "about": "Part of a network of reactions for the thermal atomic layer deposition of Mo on itself. The slab was cut from the crystal at rev-vdW-DF2's lattice (a = 3.149 Å), and is 6.7 Å thick, with its lowest 50% of atoms held. In rev-vdW-DF2's tests of this slab with Cl, CO and an adatom, a finer k-mesh than the energies' moved an energy of adsorption by up to 0.03 eV (1.5%), a wider cell (where the site was the same) by 0.02 eV (0.8%), and more held layers by 0.02 eV (0.9%), where the percentages are of those energies' mean size. ", "method": "Plane-wave PAW DFT in our DFT code. rev-vdW-DF2 made the structures and vibrations, from starts that learned potentials proposed, and r²SCAN+rVV10, optB88-vdW and RPBE are single points on those structures. optB88-vdW is close kin to rev-vdW-DF2, so their agreement shows little. RPBE has no dispersion, so it binds large fragments too weakly, to the slab and to each other. A star marks what is adsorbed. Energies are electronic, with no zero-point energy unless they say so. PET-MAD ran with D3 dispersion. The slab is Mo64, with its lowest 32 atoms held, in a cell of 1.12 nm² by 22.5 Å, with a dipole correction. Its k-mesh is 2×2 shifted for structures and 3×3 for energies, which are extrapolated from a Gaussian smearing of 0.2 eV. Each energy had a search for lower electronic states. rev-vdW-DF2's also tested for a magnet, and the other methods have spin only where it found one. In a bond or a structure the slab's atoms are marked (s) and the layer's (l), and z is from the slab's highest atom under the layer alone. Atoms count as bonded within 1.22 times the sum of their covalent radii plus 0.1 Å, and hollows of different stacking aren't told apart. Wavenumbers are with the slab held still, so by the reduced mass the stretch of a bond to one of its atoms is too low, by up to about half where that atom is much the lighter. The layer is held still too, so the stretch of a heavy atom's bond to one of its light atoms can be several times too low. The layer's copies are spectators, and whatever the equation names is added to them. Every structure has that same count, which stay whole on the slab but are arranged anew, and its energy is taken against the layer alone, as its own search arranged it, which needn't be the lowest way. What is added can squeeze the spectators into the rest of a small cell, which can cost more than on a wide face at this coverage. Only a metal atom that is added, bare or in a complex, may bond to spectators, and not if one of its ligands is their like. Any other bond to one counts as another species, and so as another step. Whether such a layer would form, or last at a process's temperature, isn't tested here.", "the_layer_alone_in_rev-vdW-DF2": {"copies_by_their_bonds": {"O to 3 Mo": 9}}, "known_errors": ["Against 9 binding energies of H, O and small molecules on Ru, Rh and Ir, derived from measurements, the mean absolute error was 0.33 eV (29% of the mean size) in rev-vdW-DF2, 0.49 (43%) in r²SCAN+rVV10, 0.33 (29%) in optB88-vdW and 0.29 (25%) in RPBE. In rev-vdW-DF2, all of them were too strong. RPBE's error is mostly that of NH₃ and two alkanes, which it binds too weakly or not at all. In rev-vdW-DF2, 7 differences between them of over 0.2 eV (0.61 on average) were 25% off, and 100% had the right sign. So rev-vdW-DF2 missed our pass mark (0.2 eV and 25%, with differences under 50% off and 85% right in sign). Trends between faces are barely tested. No measured case had a halogen, a precursor or a large ligand, or was on Mo or a compound.", "That check is of clean faces. Among spectators only two values were checked, water's binding among O on Ru and CO's barrier to burning among O on Rh (with 0.44 of a layer, against the measured 0.5), and the mean absolute error was 0.18 eV (20% of the mean size) in rev-vdW-DF2, 0.33 (37%) in r²SCAN+rVV10, 0.18 (21%) in optB88-vdW and 0.27 (30%) in RPBE. These are too few for a pass.", "A lower arrangement may exist. A fragment that is no step's reactant has seldom had such a start.", "Of 161 random states and tops on covered faces, a search twice as long from another seed found one lower by over 0.1 eV for 29 (18%), by 1.12 eV at most, and only a higher one for 25. It found one for 1 of the 2 that had none.", "In 14 random cases with no spin in the narrower cells, VASP's r²SCAN+rVV10 gave the saddles' heights over their two ends within 0.008 eV of this program's on average (1.0% of their mean size), and 0.04 eV at worst."], "search": "The learned potential PET-MAD relaxed 72 starts, and then 48 changes to the lowest. Another learned potential relaxed the lowest again. DFT relaxed 5 of the proposed structures.", "reaction": "F(g) → F*", "its_energy_eV": {"covered": {"rev-vdW-DF2": -5.04, "r²SCAN+rVV10": -5.01, "optB88-vdW": -5.02, "RPBE": -4.43, "range": "0.61 eV, 13% of their mean size (0.03 eV without RPBE)", "signs": "agree"}, "clean": {"rev-vdW-DF2": -5.18, "r²SCAN+rVV10": -5.14, "optB88-vdW": -5.18, "RPBE": -4.61}}, "rise_from_the_clean_face_eV": {"rev-vdW-DF2": 0.14, "r²SCAN+rVV10": 0.13, "optB88-vdW": 0.16, "RPBE": 0.19, "range": "0.06 eV, 39% of their mean size (0.03 eV without RPBE)", "signs": "agree"}, "in_rev-vdW-DF2": {"bonded": "F to 3 Mo", "bonded_on_the_clean_face": "F to 3 Mo", "bonds_to_the_slab_Å": {"F1–Mo(s)": [2.11, 2.27, 2.43]}, "bader_charge_e": -0.69, "work_function_eV": {"the_layer_alone": 5.43, "with_it": 5.59}, "wavenumbers_cm-1": "105 257 396", "to_the_nearest_spectators_Å": ["F1–O(l) 2.65", "F1–O(l) 2.87", "F1–O(l) 3.13"], "structure_Å": "F1 0.00 0.00 1.37; Mo(s) 0.27 1.66 -0.15; Mo(s) 1.15 -0.92 -0.13; Mo(s) -1.73 -0.76 -0.16; O(l) 0.60 -2.56 0.99; O(l) -1.07 2.64 0.99; O(l) 1.68 2.62 1.05"}, "run_times": ["a search for a fragment's layers with the learned potential PET-MAD (89 atoms): 1,288 s on 16 vCPUs (AMD EPYC).", "anneals by molecular dynamics, and relaxations with a learned potential, and not DFT (73 atoms): 126 s on one shared H100.", "relaxations with a learned potential, and not DFT, 2 runs (73 to 74 atoms): 1 to 2 s each on one shared H100.", "rev-vdW-DF2 relaxation of a slab in our DFT code, 9 runs (73 to 74 atoms): 36 to 191 s each on 16 vCPUs (AMD EPYC, Intel Xeon).", "rev-vdW-DF2 single point on a slab in our DFT code, with a search for lower electronic states, 3 runs (73 to 74 atoms): 18 to 263 s each on 16 vCPUs (AMD EPYC).", "a search for a fragment's poses with the learned potential PET-MAD (65 atoms): 41 s on 16 vCPUs (AMD EPYC).", "a search for a fragment's poses among spectators with the learned potential PET-MAD (74 atoms): 150 s on 16 vCPUs (AMD EPYC).", "r²SCAN+rVV10 single point on a slab in our DFT code, with a search for lower electronic states, 2 runs (73 to 74 atoms): 95 to 128 s each on 16 vCPUs (AMD EPYC).", "optB88-vdW single point on a slab in our DFT code, with a search for lower electronic states, 2 runs (73 to 74 atoms): 36 to 103 s each on 16 vCPUs (AMD EPYC, Intel Xeon).", "RPBE single point on a slab in our DFT code, with a search for lower electronic states, 2 runs (73 to 74 atoms): 32 to 63 s each on 16 vCPUs (AMD EPYC, Intel Xeon).", "rev-vdW-DF2 force constants of an adsorbate by finite differences in our DFT code (74 atoms): 79 s on 16 vCPUs (AMD EPYC)."]}